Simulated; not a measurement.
{"formula": "Cs3IrBr7", "space_group": "P4/mbm", "property": "relaxed structure and formation energy", "method": {"name": "r²SCAN+rVV10", "program": "Our DFT code, and our DFT code for spin–orbit coupling, in r²SCAN's locally collinear form"}, "notes": ["A learned potential took the relaxation's first steps, and DFT finished it. No distortion of lower symmetry was looked for, except any that an order of spins or orbitals brings, so the crystal may be unstable against one.", "The values with spin–orbit coupling rest on a further run, with no atom moved and the spins started along c. All the others leave it out. In our tests on six compounds, our DFT code and VASP differed by 0.01 eV per atom on average in the coupling's effect on the formation energy.", "The hull is built from a list of measured and predicted phases of these elements, in the same method. Most of those were relaxed by a learned potential and then loosely by DFT, which in a few left the potential's cell as it was.", "In our tests the cohesive energies of 22 transition metals missed by 0.4 eV per atom on average, and a compound carries its elements' errors in proportion.", "A label such as Cs1 counts that element's sites, in the structure's order.", "The formation energy is relative to bcc Cs, fcc Ir and solid Br₂.", "Our list of phases has no other structure of this formula, so none was compared.", "Its gap is called direct or indirect in the zone of the magnetic cell, which is twice as large as the crystal's primitive cell and folds its bands.", "Its two gaps alone don't show whether spin–orbit coupling has inverted the bands.", "Without a U, the gap in r²SCAN+rVV10 of a compound with moments on an open d shell can be several times too narrow.", "The magnetic orders were compared without spin–orbit coupling, which is strong on Ir, and can change which is lowest.", "r²SCAN+rVV10 can choose the wrong magnetic order, or give one to a crystal that really has none."], "structure": {"cell": {"a": 10.367, "c": 7.361}, "sites": [["Cs", "2a", 0, 0, 0], ["Cs", "4h", 0.1776, 0.6776, 0.5], ["Ir", "2d", 0, 0.5, 0], ["Br", "2b", 0, 0, 0.5], ["Br", "4g", 0.1708, 0.6708, 0], ["Br", "8k", 0.3813, 0.8813, 0.2364]], "relaxed_in": "r²SCAN+rVV10", "before_relaxation": {"source": "a calculated one from the Alexandria database", "space_group": "P4/mbm", "cell": {"a": 10.675, "c": 7.6}, "sites": [["Cs", "2a", 0, 0, 0], ["Cs", "4h", 0.1769, 0.6769, 0.5], ["Ir", "2d", 0, 0.5, 0], ["Br", "2b", 0, 0, 0.5], ["Br", "4g", 0.1662, 0.6662, 0], ["Br", "8k", 0.3834, 0.8834, 0.2325]]}}, "values": {"formation_energy_eV_per_atom": -1.284, "energy_above_hull_meV_per_atom": 45, "cohesive_energy_eV_per_atom": 3.13, "band_gap_eV": 0.22, "gap_is_direct": false, "least_direct_gap_eV": 0.24, "density_g_per_cm3": 4.83, "volume_Å3_per_atom": 35.97, "magnetic_order": "antiferromagnetic", "kind_of_order_is_decided_in_this_method": true, "net_moment_μB_per_formula_unit": 0.0, "formation_energy_with_spin_orbit_eV_per_atom": -1.303, "band_gap_with_spin_orbit_eV": 0.41, "dimensions_of_bonding": 3, "is_polar": false, "nearest_neighbours_Å": {"Ir–Br": 2.46, "Cs–Br": 3.56}, "neighbours": {"Cs1": "6 Br (2 at 3.68 and 4 at 3.85 Å) [CsBr₆ octahedron; 8 more Br at 4.49 Å]", "Cs2": "10 Br at 3.56 to 3.82 Å", "Ir": "6 Br (4 at 2.46 and 2 at 2.50 Å) [IrBr₆ octahedron]", "Br1": "6 Cs (2 at 3.68 and 4 at 3.82 Å)", "Br2": "1 Ir at 2.50 Å and 4 Cs (2 at 3.68 and 2 at 3.85 Å)", "Br3": "1 Ir at 2.46 Å and 3 Cs (1 at 3.56 and 2 at 3.69 Å)"}, "lowest_mixture_of_other_formulas": [{"formula": "Cs2IrBr6", "space_group": "Fm-3m", "share_of_atoms": 0.818, "formation_energy_eV_per_atom": -1.167, "structure_is_by_analogy": true}, {"formula": "CsBr", "space_group": "Pm-3m", "share_of_atoms": 0.182, "formation_energy_eV_per_atom": -2.06, "structure_is_from": "the Materials Project"}], "energy_above_that_mixture_meV_per_atom": 45}, "notes_on_the_results": {"notes": ["Spin–orbit coupling takes its largest spin moment from 0.53 to 0.11 μB.", "The two runs' gaps are 0.41 eV with the coupling and 0.24 eV without it. The gap with the coupling is given as it stands, so its difference from the ground state's own gap includes the change of PAW data.", "With spin–orbit coupling, Ir's spin density can point many ways within each atom, and r²SCAN has no unique form for that. The run with it takes the locally collinear form, which follows the spin's direction at each point. The gap and Ir's spin can depend strongly on that choice, and on the code. The projected form, which is our DFT code's default and takes only the spin along one axis, tends to give narrower gaps, and the multicollinear form wider ones. None is known to be the most accurate. We haven't tested this form's energies or densities of states against another code."], "on_the_method": {"known_error": "On compounds with a large volume per atom in our tests, it missed measured formation enthalpies by 0.06 eV per atom and volumes by 1.7% on average. Its competing phases and elements may have used any of our builds. Put on one zero, their energies agreed within 0.13 meV per atom in nine of ten, but about one magnetic run in fifty ended in another state."}}, "run_times": {"relaxation_and_ground_state": ["The learned potential PET-MAD, first guess at the structure, which DFT may not use (22 atoms): 12 s on 4 vCPUs (Intel Xeon).", "Our DFT code, r²SCAN+rVV10 single point, 9 runs (spin-polarised): from 12 s (22 atoms, 36 k-points, light settings) to 41 s (44 atoms, 16 k-points, light settings) on 16 vCPUs (Intel Xeon), summing to 3.9 min.", "Our DFT code, r²SCAN+rVV10 single point (22 atoms, 24 k-points, light settings): 27 s on 4 vCPUs (Intel Xeon).", "Our DFT code, r²SCAN+rVV10 relaxation, 6 runs (spin-polarised): from 43 s (22 atoms, 54 k-points, 6 steps) to 87 s (44 atoms, 64 k-points, 2 steps) on 16 vCPUs (Intel Xeon), summing to 6.5 min.", "Our DFT code, r²SCAN+rVV10 single point with band energies, 3 runs (44 atoms, 64 k-points, spin-polarised): from 97 s (bands at 10 k-points) to 13 min (bands at 46 k-points) on 16 vCPUs (Intel Xeon), summing to 17 min.", "Our DFT code, r²SCAN+rVV10 single point with band energies (44 atoms, 8 k-points, bands at 11 k-points, spin-polarised): 67 s on 16 vCPUs (Intel Xeon).", "Our DFT code, r²SCAN+rVV10+SOC single point with band energies (44 atoms, 8 k-points, bands at 11 k-points, with a search for the band edges over many further k-points): 15 min on 16 vCPUs (Intel Xeon).", "Together these used 12 vCPU-hours."]}}